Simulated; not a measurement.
{"formula": "Pd4AuBi", "space_group": "C2/m", "property": "Mössbauer parameters", "of": {"nucleus": "197Au"}, "method": {"name": "r²SCAN", "program": "dft", "known_error": "Those of linear gold(I) were 11 to 38% too small, and those of square-planar gold(III) up to 1.9 mm/s off, most of all where the measured one is near zero."}, "notes": ["Spin–orbit coupling is left out, which can move the gradients at and beside Au and Bi. In our tests it moved some heavy elements' by next to nothing, and Bi's in Bi₂Se₃ by over half."], "structure": {"cell": {"a": 4.943, "b": 8.676, "c": 4.912, "beta": 105.54}, "sites": [["Pd", "4g", 0, 0.3306, 0], ["Pd", "4h", 0, 0.1648, 0.5], ["Au", "2a", 0, 0, 0], ["Bi", "2d", 0, 0.5, 0.5]], "relaxed_in": "r²SCAN", "starting_structure": "a calculated one from the Alexandria database"}, "values": {"sites": {"Au": {"isomer_shift_mm_per_s": null, "quadrupole_splitting_mm_per_s": 1.63, "Vzz_1e21_V_per_m2": 15.4, "asymmetry": 0.12, "Vzz_axis": "towards a neighbouring Bi"}}}, "ground_state": {"method": "r²SCAN", "program": "dft", "energy_above_hull_meV_per_atom": 27, "magnetic_order": "none"}, "notes_on_the_results": {"notes": ["The parameters are for atoms at rest. Velocities are for the γ ray of 77.3 keV. The splitting has the sign of eQVzz, for the ground level's tabulated quadrupole moment Q of +547 mb (Stone, IAEA, INDC(NDS)-0833, 2021).", "At Au the isomer shift comes out as +0.89 mm/s.", "By Löwdin's projections in the DFT code, Au's d orbitals hold 9.73 electrons, and dxy + dx²−y² − (dxz + dyz)/2 − dz² is +0.03, with z along the axis of Vzz. These counts move charge from anions to cations, so they compare only between sites with like neighbours, and to about 0.03 electron. A positive imbalance makes Vzz more positive, but uneven p orbitals, which aren't counted, often outweigh it.", "The isomer shift is against a source in Pt, from the density at the nucleus by a straight line that is fitted to the measured shifts of 12 sites. It misses those by nearly a fifth of their range, so the shift isn't given as a value."]}, "run_times": {"this_property": ["r²SCAN single point with electric field gradients (6 atoms, 4,624 k-points): 89 s on 16 vCPUs (Intel Xeon).", "r²SCAN single point with electric field gradients on a coarser k-mesh as a check (6 atoms, 13×13×13 k-mesh): 74 s on 4 vCPUs (Intel Xeon).", "r²SCAN single point (6 atoms, 840 k-points): 41 s on 4 vCPUs (AMD EPYC).", "Together these used 31 vCPU-minutes."]}}